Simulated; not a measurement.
{"formula": "CaRhGe", "space_group": "P4/nmm", "property": "electric field gradients and quadrupole couplings", "method": {"name": "r²SCAN", "program": "dft", "known_error": "In our tests on 74 crystals, 83 quadrupole couplings of various elements lay typically 10% from the measured ones, and within 25% four times in five, though small ones can be far off."}, "notes": ["The gradients are for atoms at rest. Vzz is the tensor's principal value of largest size. A coupling is the size of eQVzz/h, for the isotope's tabulated quadrupole moment Q (Stone, IAEA, INDC(NDS)-0833, 2021)."], "caution": "Some of these results are doubtful; see the notes after them.", "values": {"sites": {"Ca": {"Vzz_1e21_V_per_m2": -0.79, "asymmetry": 0.0, "Vzz_axis": "along c (towards a neighbouring Ge)", "isotope": "43Ca", "quadrupole_coupling_size_MHz": 0.778, "highest_NQR_line_MHz": 0.167}, "Rh": {"Vzz_1e21_V_per_m2": 0.57, "asymmetry": 0.0}, "Ge": {"Vzz_1e21_V_per_m2": -2.19, "asymmetry": 0.0, "isotope": "73Ge", "quadrupole_coupling_size_MHz": 10.4, "highest_NQR_line_MHz": 1.73}}}, "structure": {"origin_choice": 2, "cell": {"a": 4.186, "c": 6.908}, "sites": [["Ca", "2c", 0.25, 0.25, 0.3234], ["Rh", "2a", 0.75, 0.25, 0], ["Ge", "2c", 0.25, 0.25, 0.8013]], "relaxed_in": "r²SCAN", "starting_structure": "a calculated one from the Open Quantum Materials Database"}, "ground_state": {"method": "r²SCAN", "program": "dft", "energy_above_hull_meV_per_atom": 13, "magnetic_order": "none"}, "notes_on_the_results": {"notes": ["At Rh and Ge, a coarser mesh of k-points may change the gradient by up to a quarter, or by 0.04 × 10²¹ V/m² where it is small."]}, "run_times": {"this_property": ["r²SCAN single point with electric field gradients (6 atoms, 3,136 k-points): 10 s on 16 vCPUs (AMD EPYC).", "r²SCAN single point with electric field gradients (6 atoms, 1,536 k-points): 19 s on 4 vCPUs (AMD EPYC).", "Together these used 3.9 vCPU-minutes."]}}